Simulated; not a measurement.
{"material": "amorphous Si₀.₉Be₀.₁O₁.₉ on Si", "family": "amorphous insulators on silicon, germanium and other cubic channels", "design": {"channel": "Si", "host": "Si", "guest": "Be", "share": 0.1, "nitrogen": 0}, "what": "one periodic stack of amorphous Si₀.₉Be₀.₁O₁.₉ and Si(001), with two interfaces", "formula": "Be4O100Si128", "method": "A stack is periodic, with two abrupt interfaces on Si(001), and has no native oxide, interlayer, hydrogen or fixed charge. The insulator has just enough extra anions to take the electrons of the faces' cut bonds. The insulator was melted and quenched between the faces by the learned potential PET-MAD, with every mass set to 25 u, under restraints that keep the channel whole, its back bonds free of anions, the anions apart and the film unpolarised. Then r²SCAN relaxed it for up to about eight steps at one k-point, with the channel's inner planes held, and lined up the two sides by the potentials at their atoms. The insulator's edges are medians over 6 cells of the glass alone, which PET-MAD quenched and r²SCAN relaxed. They are from PBE0 with 1/ε∞ of exact exchange, in one snapshot of PET-MAD's zero-point and 300 K vibrations. The channel's edges are HSE06's at r²SCAN's lattice, with the valence edge raised as spin–orbit coupling raises r²SCAN's. The code is our DFT code, but for the channel's lattice and spin–orbit shift and the glass's ε∞, which are VASP's.", "check_against_measurements": {"summary": "This method failed its check, against internal photoemission from one group on 12 channels and photoemission from seven groups on silicon. Between channels, a change in the insulator's conduction edge over the channel's valence edge was 0.68 eV off (root mean square), where 0.5 was allowed and predicting no change gives 0.70. A change of insulator was 0.69 eV off for electrons, against 0.64, and 0.87 for holes, against 0.92. Without silica, both were about twice as far off as predicting no change. Against internal photoemission, the conduction edges of insulators other than silica lay 0.5 eV too low on silicon, on average, and 0.5 eV too high on germanium. Barriers for holes were 0.7 eV too high on average, and Al₂O₃'s and HfO₂'s on silicon 0.9 to 2.3 eV too high. Nine of the alloy channels weren't compared, SiGe among them. The channel's gap, which the barrier for electrons subtracts, is unchecked, as are the density, the permittivity and the bonds.", "properties": {}}, "caveats": ["The potential feels no long-range field, and it sets where the ions near the interface end up, and so the interface's dipole. Melting eight pairs again in r²SCAN moved their mean barriers by up to 0.7 eV, and the standard errors leave that out.", "A stack has a gap if r²SCAN gives it over 0.3 eV at its one k-point. The others are averaged in, and the mean is unsound if they are the majority.", "By our own rule, a cell is partly crystallised if its cations' strongest Bragg peak is over half a perfect crystal's. Glassy ones have 0.15 to 0.4 of it, and some lie between.", "The hybrid's gaps of these glasses can miss those of real films by about 2 eV either way. Silica's is 9.9 eV against a measured 8.9 (Afanas'ev and Stesmans, 2000)."], "against_photoemission": "This very pair wasn't compared. In the check's SiO₂ on Si, the insulator's conduction edge over the channel's valence edge is 0.11 eV below the median of 3 series of measurements (whose values span 0.2 eV), and the barrier for holes is 1.13 eV above the median of 5 series of measurements (whose values span 0.5 eV). This design may miss by another amount.", "this_stack": {"electron_barrier_ev": 3.536, "hole_barrier_ev": 4.862, "r2scan_gap_at_one_k_point_ev": 0.713}, "mean_of_all_stacks": {"electron_barrier_ev": 3.124, "hole_barrier_ev": 5.275, "percent_with_a_gap": 60.0}, "partly_crystallised": false, "strongest_bragg_peak_of_the_cations": 0.261, "mean_atom_of_the_channel_faces": {"bonds_to_insulator_anions": 1.938, "bonds_to_insulator_cations": 0.0, "bonds_along_the_face": 0.0, "share_with_under_four_bonds": 0.062}, "largest_force_left_ev_angstrom": 0.08, "quench_ps": 13.8, "structure_from_learned_potential": {"lattice_angstrom": [[10.88, 0.0, 0.0], [0.0, 10.88, 0.0], [0.0, 0.0, 32.397]], "sites_fractional": [["Si", 0.0121, 0.009, 0.4084], ["Si", 0.2115, 0.2138, 0.4253], ["Si", 0.9736, 0.4862, 0.4188], ["Si", 0.2697, 0.7684, 0.4191], ["Si", 0.467, 0.9682, 0.4069], ["Si", 0.7866, 0.2657, 0.418], ["Si", 0.5026, 0.489, 0.417], ["Si", 0.8028, 0.8077, 0.4276], ["Si", 0.1243, 0.3732, 0.3815], ["Si", 0.367, 0.1338, 0.3794], ["Si", 0.1357, 0.8721, 0.374], ["Si", 0.3754, 0.6204, 0.3786], ["Si", 0.6365, 0.3727, 0.3778], ["Si", 0.8826, 0.1338, 0.3713], ["Si", 0.6397, 0.8752, 0.381], ["Si", 0.8719, 0.638, 0.3813], ["Si", 0.0083, 0.259, 0.3336], ["Si", 0.2551, 0.003, 0.3342], ["Si", 0.0009, 0.7488, 0.3359], ["Si", 0.2479, 0.4982, 0.3373], ["Si", 0.5031, 0.2516, 0.3372], ["Si", 0.7502, 0.0035, 0.3353], ["Si", 0.5035, 0.7495, 0.3379], ["Si", 0.7524, 0.5071, 0.3367], ["Si", 0.125, 0.125, 0.2938], ["Si", 0.375, 0.375, 0.2938], ["Si", 0.125, 0.625, 0.2938], ["Si", 0.375, 0.875, 0.2938], ["Si", 0.625, 0.125, 0.2938], ["Si", 0.875, 0.375, 0.2938], ["Si", 0.625, 0.625, 0.2938], ["Si", 0.875, 0.875, 0.2938], ["Si", 0.0, 0.0, 0.2519], ["Si", 0.25, 0.25, 0.2519], ["Si", 0.0, 0.5, 0.2519], ["Si", 0.25, 0.75, 0.2519], ["Si", 0.5, 0.0, 0.2519], ["Si", 0.75, 0.25, 0.2519], ["Si", 0.5, 0.5, 0.2519], ["Si", 0.75, 0.75, 0.2519], ["Si", 0.125, 0.375, 0.2099], ["Si", 0.375, 0.125, 0.2099], ["Si", 0.125, 0.875, 0.2099], ["Si", 0.375, 0.625, 0.2099], ["Si", 0.625, 0.375, 0.2099], ["Si", 0.875, 0.125, 0.2099], ["Si", 0.625, 0.875, 0.2099], ["Si", 0.875, 0.625, 0.2099], ["Si", 0.0, 0.25, 0.1679], ["Si", 0.25, 0.0, 0.1679], ["Si", 0.0, 0.75, 0.1679], ["Si", 0.25, 0.5, 0.1679], ["Si", 0.5, 0.25, 0.1679], ["Si", 0.75, 0.0, 0.1679], ["Si", 0.5, 0.75, 0.1679], ["Si", 0.75, 0.5, 0.1679], ["Si", 0.125, 0.125, 0.1259], ["Si", 0.375, 0.375, 0.1259], ["Si", 0.125, 0.625, 0.1259], ["Si", 0.375, 0.875, 0.1259], ["Si", 0.625, 0.125, 0.1259], ["Si", 0.875, 0.375, 0.1259], ["Si", 0.625, 0.625, 0.1259], ["Si", 0.875, 0.875, 0.1259], ["Si", 0.0039, 0.0002, 0.0842], ["Si", 0.2464, 0.2535, 0.0823], ["Si", 0.9995, 0.5003, 0.0865], ["Si", 0.2594, 0.7405, 0.0844], ["Si", 0.5017, 0.0029, 0.0835], ["Si", 0.7506, 0.2452, 0.0823], ["Si", 0.4974, 0.4991, 0.08], ["Si", 0.7469, 0.7504, 0.0851], ["Si", 0.1201, 0.3871, 0.0416], ["Si", 0.3696, 0.1227, 0.0414], ["Si", 0.134, 0.8684, 0.0467], ["Si", 0.3728, 0.6247, 0.034], ["Si", 0.6248, 0.3689, 0.0389], ["Si", 0.8797, 0.1183, 0.0397], ["Si", 0.634, 0.8804, 0.0419], ["Si", 0.8719, 0.6206, 0.0462], ["Si", 0.973, 0.2803, 0.0031], ["Si", 0.2697, 0.9677, 0.0021], ["Si", 0.0038, 0.7445, 0.0088], ["Si", 0.2, 0.5345, 0.9933], ["Si", 0.4983, 0.2366, 0.9982], ["Si", 0.8002, 0.9534, 0.9981], ["Si", 0.493, 0.7803, 0.9991], ["Si", 0.7706, 0.4858, 0.001], ["Si", 0.4497, 0.4012, 0.8434], ["O", 0.3134, 0.1541, 0.5711], ["O", 0.4257, 0.5499, 0.8483], ["O", 0.3726, 0.3327, 0.8075], ["O", 0.5696, 0.5928, 0.4466], ["Si", 0.988, 0.9304, 0.8525], ["O", 0.7081, 0.2659, 0.5278], ["O", 0.1324, 0.6, 0.5294], ["O", 0.5939, 0.3834, 0.8285], ["O", 0.2853, 0.9619, 0.6181], ["O", 0.8275, 0.9952, 0.7689], ["Si", 0.7965, 0.8976, 0.731], ["Si", 0.7886, 0.2635, 0.6495], ["O", 0.6656, 0.5598, 0.7771], ["O", 0.2193, 0.0843, 0.7694], ["O", 0.8777, 0.3777, 0.4332], ["O", 0.7485, 0.7712, 0.7514], ["O", 0.8681, 0.3786, 0.9873], ["Si", 0.6583, 0.512, 0.627], ["O", 0.5036, 0.005, 0.6523], ["Si", 0.4037, 0.319, 0.7582], ["O", 0.9683, 0.4392, 0.8181], ["O", 0.4106, 0.7608, 0.894], ["O", 0.1355, 0.2521, 0.6925], ["O", 0.5871, 0.7492, 0.9605], ["O", 0.7624, 0.7979, 0.4754], ["O", 0.1823, 0.6008, 0.6106], ["Si", 0.6331, 0.0638, 0.9323], ["O", 0.911, 0.9136, 0.4294], ["O", 0.7553, 0.1781, 0.4568], ["Be", 0.9985, 0.9598, 0.6887], ["O", 0.9478, 0.8903, 0.5202], ["O", 0.019, 0.4293, 0.6156], ["O", 0.8819, 0.4161, 0.5483], ["Si", 0.9605, 0.3391, 0.5819], ["O", 0.9056, 0.8465, 0.9882], ["O", 0.5271, 0.7194, 0.5148], ["O", 0.5609, 0.1297, 0.9698], ["O", 0.2859, 0.388, 0.7377], ["O", 0.1681, 0.172, 0.9009], ["O", 0.7919, 0.3581, 0.7713], ["Si", 0.4675, 0.6258, 0.8891], ["O", 0.0482, 0.9901, 0.8114], ["O", 0.126, 0.8043, 0.5718], ["O", 0.6154, 0.6278, 0.8909], ["Si", 0.5579, 0.5797, 0.4971], ["Be", 0.4713, 0.6887, 0.6397], ["O", 0.9128, 0.5773, 0.8818], ["Si", 0.3735, 0.9308, 0.6576], ["O", 0.4312, 0.9502, 0.7602], ["O", 0.0651, 0.9612, 0.8939], ["O", 0.9292, 0.1568, 0.5173], ["Si", 0.0415, 0.2428, 0.9115], ["O", 0.2319, 0.4552, 0.9508], ["Si", 0.3406, 0.3933, 0.4848], ["O", 0.6251, 0.9932, 0.8096], ["O", 0.7739, 0.1727, 0.8265], ["Si", 0.8626, 0.7099, 0.8684], ["O", 0.7109, 0.8991, 0.6282], ["O", 0.1076, 0.1033, 0.4336], ["Si", 0.6861, 0.6755, 0.932], ["O", 0.5523, 0.7657, 0.7972], ["Si", 0.3388, 0.0519, 0.7411], ["O", 0.097, 0.6454, 0.9832], ["Si", 0.0182, 0.1639, 0.6864], ["O", 0.0851, 0.257, 0.5642], ["O", 0.2424, 0.4925, 0.4649], ["Si", 0.2803, 0.007, 0.5708], ["O", 0.5369, 0.7667, 0.5938], ["O", 0.7502, 0.9959, 0.9529], ["O", 0.8642, 0.2512, 0.6058], ["O", 0.3982, 0.3499, 0.8882], ["O", 0.2478, 0.3621, 0.6124], ["Be", 0.0488, 0.1321, 0.5386], ["O", 0.3105, 0.9791, 0.9033], ["Si", 0.1539, 0.3858, 0.715], ["Si", 0.1796, 0.0296, 0.9155], ["O", 0.3989, 0.7863, 0.6613], ["O", 0.7357, 0.0142, 0.515], ["O", 0.0233, 0.065, 0.7272], ["Si", 0.6909, 0.7774, 0.6002], ["O", 0.6869, 0.9642, 0.7051], ["O", 0.8924, 0.2448, 0.6859], ["Si", 0.1563, 0.4693, 0.6298], ["O", 0.178, 0.0141, 0.9653], ["O", 0.4183, 0.9266, 0.8381], ["Si", 0.7668, 0.0297, 0.8128], ["O", 0.4235, 0.3281, 0.9678], ["Si", 0.1903, 0.6759, 0.5682], ["O", 0.2677, 0.256, 0.4685], ["Si", 0.9427, 0.3545, 0.7781], ["O", 0.7337, 0.5604, 0.9593], ["Si", 0.5081, 0.9074, 0.7997], ["O", 0.3835, 0.9178, 0.5465], ["O", 0.8412, 0.9636, 0.8506], ["O", 0.7698, 0.7084, 0.8298], ["O", 0.7961, 0.7564, 0.9113], ["Si", 0.6536, 0.4135, 0.7822], ["O", 0.0351, 0.2339, 0.9609], ["O", 0.3371, 0.6854, 0.5609], ["Si", 0.0719, 0.0892, 0.7751], ["O", 0.5431, 0.3716, 0.7508], ["Be", 0.0618, 0.8954, 0.5455], ["O", 0.448, 0.4872, 0.5074], ["O", 0.0183, 0.5633, 0.4592], ["O", 0.6974, 0.1451, 0.6501], ["O", 0.0049, 0.2185, 0.7865], ["Si", 0.6506, 0.0045, 0.6585], ["O", 0.4112, 0.1816, 0.7395], ["O", 0.6891, 0.5169, 0.5102], ["O", 0.5495, 0.9649, 0.9076], ["O", 0.6794, 0.1704, 0.9013], ["O", 0.2868, 0.3637, 0.5323], ["O", 0.4314, 0.5497, 0.9306], ["O", 0.3757, 0.8741, 0.431], ["Si", 0.8034, 0.8786, 0.517], ["O", 0.3009, 0.9945, 0.6968], ["O", 0.7491, 0.8007, 0.5556], ["O", 0.6521, 0.4397, 0.5829], ["Si", 0.7859, 0.1537, 0.5061], ["O", 0.0199, 0.0535, 0.654], ["O", 0.9235, 0.1709, 0.8923], ["O", 0.5293, 0.5623, 0.644], ["O", 0.9113, 0.8658, 0.7026], ["Si", 0.9328, 0.4413, 0.8663], ["Si", 0.7927, 0.2185, 0.8737], ["O", 0.0304, 0.4121, 0.7421], ["O", 0.1417, 0.02, 0.547], ["O", 0.4336, 0.3787, 0.4417], ["Si", 0.2423, 0.2843, 0.57], ["Si", 0.6848, 0.7004, 0.7892], ["O", 0.0429, 0.3796, 0.8929], ["Si", 0.3679, 0.4156, 0.9328], ["O", 0.7346, 0.6449, 0.6189], ["O", 0.8059, 0.3661, 0.8741], ["Si", 0.1493, 0.5956, 0.4804], ["O", 0.382, 0.877, 0.9849], ["O", 0.2014, 0.7264, 0.4616], ["O", 0.727, 0.4012, 0.6545], ["Si", 0.7313, 0.4085, 0.542], ["Si", 0.4267, 0.9068, 0.8868], ["O", 0.9847, 0.7824, 0.8537], ["Si", 0.4456, 0.7797, 0.552], ["O", 0.1623, 0.4862, 0.6788]]}, "structure_after_r2scan": {"lattice_angstrom": [[10.88, 0.0, 0.0], [0.0, 10.88, 0.0], [0.0, 0.0, 32.397]], "sites_fractional": [["Si", 0.009, 0.0088, 0.4087], ["Si", 0.2073, 0.2125, 0.4251], ["Si", 0.9696, 0.4847, 0.4191], ["Si", 0.2658, 0.7684, 0.4187], ["Si", 0.4618, 0.9662, 0.4062], ["Si", 0.7826, 0.2662, 0.4176], ["Si", 0.4981, 0.4896, 0.4171], ["Si", 0.7995, 0.8089, 0.4273], ["Si", 0.1215, 0.3727, 0.3822], ["Si", 0.3636, 0.1338, 0.3793], ["Si", 0.1322, 0.8721, 0.3741], ["Si", 0.3718, 0.6203, 0.3786], ["Si", 0.6329, 0.3735, 0.3782], ["Si", 0.88, 0.1338, 0.3717], ["Si", 0.6383, 0.8765, 0.3811], ["Si", 0.8699, 0.6383, 0.382], ["Si", 0.007, 0.2581, 0.3337], ["Si", 0.253, 0.0007, 0.3341], ["Si", 0.9992, 0.7475, 0.3358], ["Si", 0.246, 0.4967, 0.3371], ["Si", 0.5016, 0.2511, 0.337], ["Si", 0.7496, 0.0032, 0.335], ["Si", 0.5016, 0.7487, 0.3378], ["Si", 0.7515, 0.5063, 0.3368], ["Si", 0.125, 0.125, 0.2938], ["Si", 0.375, 0.375, 0.2938], ["Si", 0.125, 0.625, 0.2938], ["Si", 0.375, 0.875, 0.2938], ["Si", 0.625, 0.125, 0.2938], ["Si", 0.875, 0.375, 0.2938], ["Si", 0.625, 0.625, 0.2938], ["Si", 0.875, 0.875, 0.2938], ["Si", 0.0, 0.0, 0.2519], ["Si", 0.25, 0.25, 0.2519], ["Si", 0.0, 0.5, 0.2519], ["Si", 0.25, 0.75, 0.2519], ["Si", 0.5, 0.0, 0.2519], ["Si", 0.75, 0.25, 0.2519], ["Si", 0.5, 0.5, 0.2519], ["Si", 0.75, 0.75, 0.2519], ["Si", 0.125, 0.375, 0.2099], ["Si", 0.375, 0.125, 0.2099], ["Si", 0.125, 0.875, 0.2099], ["Si", 0.375, 0.625, 0.2099], ["Si", 0.625, 0.375, 0.2099], ["Si", 0.875, 0.125, 0.2099], ["Si", 0.625, 0.875, 0.2099], ["Si", 0.875, 0.625, 0.2099], ["Si", 0.0, 0.25, 0.1679], ["Si", 0.25, 0.0, 0.1679], ["Si", 0.0, 0.75, 0.1679], ["Si", 0.25, 0.5, 0.1679], ["Si", 0.5, 0.25, 0.1679], ["Si", 0.75, 0.0, 0.1679], ["Si", 0.5, 0.75, 0.1679], ["Si", 0.75, 0.5, 0.1679], ["Si", 0.125, 0.125, 0.1259], ["Si", 0.375, 0.375, 0.1259], ["Si", 0.125, 0.625, 0.1259], ["Si", 0.375, 0.875, 0.1259], ["Si", 0.625, 0.125, 0.1259], ["Si", 0.875, 0.375, 0.1259], ["Si", 0.625, 0.625, 0.1259], ["Si", 0.875, 0.875, 0.1259], ["Si", 0.0034, 0.0003, 0.0845], ["Si", 0.2469, 0.2528, 0.0828], ["Si", 0.9994, 0.4996, 0.0867], ["Si", 0.2589, 0.7406, 0.0846], ["Si", 0.5017, 0.0031, 0.0835], ["Si", 0.7506, 0.2444, 0.0826], ["Si", 0.4967, 0.4983, 0.0804], ["Si", 0.7465, 0.7502, 0.0855], ["Si", 0.1183, 0.383, 0.042], ["Si", 0.3686, 0.123, 0.0413], ["Si", 0.132, 0.8678, 0.0473], ["Si", 0.3701, 0.6218, 0.0345], ["Si", 0.6236, 0.3677, 0.0397], ["Si", 0.8781, 0.1165, 0.0398], ["Si", 0.632, 0.8779, 0.0422], ["Si", 0.87, 0.6197, 0.047], ["Si", 0.9702, 0.2788, 0.0035], ["Si", 0.2675, 0.967, 0.0031], ["Si", 0.0023, 0.7424, 0.0098], ["Si", 0.1963, 0.5315, 0.9951], ["Si", 0.4976, 0.2376, 0.9985], ["Si", 0.7979, 0.9505, 0.999], ["Si", 0.4887, 0.7778, 0.0002], ["Si", 0.7685, 0.4848, 0.0024], ["Si", 0.4428, 0.3984, 0.8441], ["O", 0.305, 0.1544, 0.5712], ["O", 0.4204, 0.5475, 0.8479], ["O", 0.3659, 0.3291, 0.8082], ["O", 0.5622, 0.5926, 0.4476], ["Si", 0.9832, 0.9298, 0.8536], ["O", 0.701, 0.2667, 0.5276], ["O", 0.127, 0.6026, 0.5292], ["O", 0.5871, 0.3785, 0.8296], ["O", 0.2761, 0.9644, 0.6183], ["O", 0.8213, 0.9882, 0.7698], ["Si", 0.7851, 0.8943, 0.7314], ["Si", 0.7797, 0.2627, 0.6496], ["O", 0.6583, 0.5574, 0.7795], ["O", 0.2118, 0.0821, 0.7692], ["O", 0.8736, 0.3768, 0.434], ["O", 0.7298, 0.7701, 0.7513], ["O", 0.8674, 0.3798, 0.9882], ["Si", 0.6495, 0.5116, 0.6269], ["O", 0.4947, 0.004, 0.6528], ["Si", 0.3972, 0.3152, 0.7589], ["O", 0.964, 0.435, 0.8186], ["O", 0.412, 0.7625, 0.8916], ["O", 0.1253, 0.2483, 0.6929], ["O", 0.579, 0.7459, 0.9607], ["O", 0.7562, 0.7991, 0.4753], ["O", 0.1684, 0.6, 0.6108], ["Si", 0.6317, 0.0623, 0.9329], ["O", 0.9087, 0.9141, 0.4306], ["O", 0.7479, 0.1788, 0.4564], ["Be", 0.9864, 0.9552, 0.689], ["O", 0.9385, 0.8904, 0.5219], ["O", 0.0096, 0.425, 0.617], ["O", 0.8747, 0.4163, 0.5492], ["Si", 0.9521, 0.337, 0.5823], ["O", 0.904, 0.8445, 0.9889], ["O", 0.5165, 0.717, 0.5157], ["O", 0.5584, 0.1301, 0.9698], ["O", 0.279, 0.3818, 0.7378], ["O", 0.1658, 0.1722, 0.9017], ["O", 0.7852, 0.3568, 0.772], ["Si", 0.4622, 0.6247, 0.8884], ["O", 0.043, 0.9882, 0.8121], ["O", 0.1207, 0.8064, 0.5722], ["O", 0.6099, 0.6191, 0.892], ["Si", 0.5508, 0.5781, 0.4977], ["Be", 0.4612, 0.6885, 0.6385], ["O", 0.9026, 0.576, 0.881], ["Si", 0.3643, 0.9301, 0.6574], ["O", 0.423, 0.9456, 0.7604], ["O", 0.0639, 0.9602, 0.8943], ["O", 0.9213, 0.1579, 0.5169], ["Si", 0.0379, 0.2424, 0.9113], ["O", 0.2268, 0.45, 0.9528], ["Si", 0.3352, 0.392, 0.4847], ["O", 0.6197, 0.9858, 0.8097], ["O", 0.765, 0.1689, 0.8262], ["Si", 0.8536, 0.71, 0.8687], ["O", 0.7022, 0.8983, 0.6291], ["O", 0.1036, 0.1027, 0.4344], ["Si", 0.679, 0.6715, 0.9329], ["O", 0.5393, 0.7618, 0.7997], ["Si", 0.332, 0.0488, 0.7413], ["O", 0.0948, 0.6427, 0.9842], ["Si", 0.0078, 0.16, 0.687], ["O", 0.0766, 0.2562, 0.5644], ["O", 0.2394, 0.4939, 0.4651], ["Si", 0.2712, 0.0074, 0.5708], ["O", 0.5284, 0.7677, 0.5944], ["O", 0.747, 0.9923, 0.9538], ["O", 0.8557, 0.2486, 0.606], ["O", 0.392, 0.3496, 0.8892], ["O", 0.2394, 0.3623, 0.6124], ["Be", 0.0408, 0.1329, 0.5379], ["O", 0.3088, 0.9786, 0.9053], ["Si", 0.1468, 0.3819, 0.715], ["Si", 0.1772, 0.0297, 0.9165], ["O", 0.3875, 0.7851, 0.6606], ["O", 0.7273, 0.0154, 0.515], ["O", 0.0138, 0.0615, 0.7278], ["Si", 0.6824, 0.7779, 0.6004], ["O", 0.6789, 0.9666, 0.7056], ["O", 0.8827, 0.242, 0.6863], ["Si", 0.1467, 0.4679, 0.6301], ["O", 0.1752, 0.0141, 0.9663], ["O", 0.4104, 0.9352, 0.8384], ["Si", 0.7604, 0.025, 0.8133], ["O", 0.4274, 0.334, 0.9684], ["Si", 0.1818, 0.6763, 0.5688], ["O", 0.264, 0.2551, 0.4685], ["Si", 0.9363, 0.3522, 0.7784], ["O", 0.7285, 0.5587, 0.9607], ["Si", 0.4988, 0.9051, 0.8004], ["O", 0.3747, 0.9171, 0.5469], ["O", 0.8363, 0.9635, 0.8518], ["O", 0.7613, 0.7134, 0.8299], ["O", 0.787, 0.7542, 0.9118], ["Si", 0.6465, 0.4107, 0.7835], ["O", 0.0254, 0.2299, 0.9603], ["O", 0.3296, 0.6848, 0.5637], ["Si", 0.0645, 0.0863, 0.7754], ["O", 0.536, 0.3697, 0.7519], ["Be", 0.0537, 0.8962, 0.546], ["O", 0.4443, 0.4819, 0.5085], ["O", 0.0138, 0.5606, 0.4599], ["O", 0.6874, 0.1451, 0.6501], ["O", 0.9967, 0.2152, 0.7867], ["Si", 0.6416, 0.0046, 0.6589], ["O", 0.4067, 0.1773, 0.7408], ["O", 0.6835, 0.5187, 0.511], ["O", 0.5472, 0.9659, 0.9075], ["O", 0.6809, 0.1681, 0.9023], ["O", 0.277, 0.364, 0.5321], ["O", 0.418, 0.554, 0.9299], ["O", 0.3734, 0.8727, 0.4313], ["Si", 0.7946, 0.8795, 0.517], ["O", 0.2933, 0.9928, 0.697], ["O", 0.7377, 0.8029, 0.5556], ["O", 0.6452, 0.4382, 0.5831], ["Si", 0.7781, 0.1543, 0.5055], ["O", 0.0083, 0.0493, 0.6546], ["O", 0.9242, 0.1698, 0.8894], ["O", 0.5199, 0.5622, 0.6433], ["O", 0.9005, 0.8608, 0.7035], ["Si", 0.9268, 0.4397, 0.8666], ["Si", 0.7899, 0.2154, 0.8731], ["O", 0.0247, 0.4096, 0.7427], ["O", 0.1333, 0.0207, 0.547], ["O", 0.4297, 0.3792, 0.4419], ["Si", 0.2341, 0.2848, 0.5698], ["Si", 0.6728, 0.6994, 0.7904], ["O", 0.037, 0.3809, 0.894], ["Si", 0.3628, 0.4168, 0.9337], ["O", 0.7258, 0.6451, 0.619], ["O", 0.8005, 0.3632, 0.8739], ["Si", 0.1448, 0.596, 0.4802], ["O", 0.3794, 0.8761, 0.9858], ["O", 0.1967, 0.7267, 0.4613], ["O", 0.7187, 0.4008, 0.6547], ["Si", 0.7245, 0.4085, 0.5421], ["Si", 0.4239, 0.9095, 0.8868], ["O", 0.9773, 0.7818, 0.855], ["Si", 0.4367, 0.7788, 0.5527], ["O", 0.1557, 0.4832, 0.6792]]}, "definitions": "The barrier for holes is the channel's valence edge less the insulator's, and that for electrons is the insulator's conduction edge less the channel's. By our own rule, the glass's valence edge passes over one filled level for every 20 anions, which in oxides usually puts it 0.2 to 0.7 eV under the highest, and with nitrogen can put it further. Its conduction edge passes over up to as many empty levels that are spread over fewer than ten atoms.", "run_times": ["r²SCAN and HSE06 on the channel's crystal in our DFT code (8 atoms): 26 s on 16 vCPUs (Intel Xeon).", "melt, quench and vibrations of the glass with PET-MAD, 6 runs (116 atoms): 2,391 to 2,605 s each on 4 vCPUs (AMD EPYC).", "r²SCAN relaxation of the glass in our DFT code, 6 runs (116 atoms): 122 to 390 s each on 16 vCPUs (AMD EPYC, Intel Xeon).", "levels of the glass in our DFT code, once with HSE06 and twice with dielectric-dependent PBE0, 6 runs (116 atoms): 245 to 318 s each on 16 vCPUs (AMD EPYC, Intel Xeon).", "melt and quench of the insulator on the channel with PET-MAD, 10 runs (232 atoms): 1,184 to 1,641 s each on 16 vCPUs (AMD EPYC).", "r²SCAN relaxation of the stack in our DFT code, 10 runs (232 atoms): 97 to 376 s each on 16 vCPUs (AMD EPYC, Intel Xeon)."]}